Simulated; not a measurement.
{"formula": "CsAuSe2S", "space_group": "C2/c", "property": "effective masses", "method": {"name": "r²SCAN+rVV10 without spin–orbit coupling or phonons, as the bare bands' conductivity masses, averaged over each edge's carriers at 300 K", "program": "The DFT code and BoltzTraP2 26.3.1", "known_error": "In our tests against HSE06 with spin–orbit coupling, r²SCAN's mean masses were 8% off for the electrons of 12 semiconductors and 13% off for the holes of nine, which were mostly too light."}, "notes": ["A carrier's mass is the harmonic mean over directions.", "The distance to the next band is the least at one k-point, among the states within 0.1 eV of the edge.", "Spin–orbit coupling on its heavy atoms can change the masses markedly.", "Coordinates of k are in the reciprocal axes of the conventional cell.", "The remaining notes are on the crystal's structure and ground state.", "The gap in r²SCAN+rVV10 is typically 20 to 30% too narrow, by our tests."], "structure": {"cell": {"a": 6.369, "b": 13.63, "c": 7.556, "beta": 113.27}, "sites": [["Cs", "4e", 0, 0.1563, 0.25], ["Au", "4e", 0, 0.4265, 0.25], ["Se", "8f", 0.2219, 0.412, 0.0553], ["S", "4e", 0, 0.8114, 0.25]], "relaxed_in": "r²SCAN+rVV10", "starting_structure": "a calculated one, made by putting other elements into a structure from the Materials Project or the Crystallography Open Database and relaxing it with the learned potential PET-OMat"}, "values": {"electron_mass_mₑ": 0.51, "electron_masses_by_direction_mₑ": {"normal to the ab plane": 0.34, "along b": 0.55, "along a": 0.86}, "electron_density_of_states_mass_mₑ": 0.5, "effective_density_of_conduction_states_at_300_K_per_cm3": 8.9e+18, "conduction_bottom_at": "zone-boundary point k = (0, 1, 0)", "distance_to_the_next_conduction_band_eV": 0.41, "hole_mass_mₑ": 0.93, "hole_masses_by_direction_mₑ": {"at 14° from [101]": 0.75, "along b": 0.96, "at 4° from [10−1]": 1.2}, "hole_density_of_states_mass_mₑ": 1.4, "effective_density_of_valence_states_at_300_K_per_cm3": 4.1e+19, "valence_top_at": "near k = (0.4, 1, −0.36)", "distance_to_the_next_valence_band_eV": 0.09}, "ground_state": {"method": "r²SCAN+rVV10", "program": "dft", "energy_above_hull_meV_per_atom": 30, "magnetic_order": "none"}, "run_times": {"this_property": ["r²SCAN+rVV10 single point with band energies, 5 runs (10 atoms, 36 k-points): from 12 s (bands at 77 k-points) to 28 s (bands at 320 k-points) on 16 vCPUs (Intel Xeon), summing to 1.7 min.", "BoltzTraP2, band interpolation and Boltzmann transport (10 atoms, 4 bands, 584 irreducible k-points): 6 s on 4 vCPUs (AMD EPYC).", "Together these used 28 vCPU-minutes."]}}